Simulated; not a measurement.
{"step": "TaI2* → TaI* + I*", "covered_by": "Al*, 24 in the cell, or 17.2 a nm²", "face": "Al₃Ta(110)", "about": "Part of a network of reactions for the thermal atomic layer deposition of Al3Ta on itself. The slab was cut from the crystal at rev-vdW-DF2's lattice (a = 3.846, c = 8.550 Å), and is 8.1 Å thick, with its lowest 57% of atoms held and Al outermost. In rev-vdW-DF2 it had the lowest surface energy of 23 endings of 9 low-index faces that aren't polar, each in its smallest cell, at chemical potentials midway between those of the film's equilibria with its two neighbouring solids. In rev-vdW-DF2's tests of this slab with Cl, CO and an adatom, a finer k-mesh than the energies' moved an energy of adsorption by up to 0.01 eV (0.7%), a wider cell (where the site was the same) by 0.01 eV (0.6%), and more held layers by 0.04 eV (2.3%), where the percentages are of those energies' mean size.", "method": "Plane-wave PAW DFT in our DFT code. rev-vdW-DF2 made the structures and vibrations, from starts that learned potentials proposed, and r²SCAN+rVV10, optB88-vdW and RPBE are single points on those structures. optB88-vdW is close kin to rev-vdW-DF2, so their agreement shows little. RPBE has no dispersion, so it binds large fragments too weakly, to the slab and to each other. A star marks what is adsorbed. Energies are electronic, with no zero-point energy unless they say so. PET-MAD ran with D3 dispersion. The slab is Al66Ta18, with its lowest 48 atoms held, in a cell of 1.40 nm² by 27.5 Å, with a dipole correction. Its k-mesh is 2×2 shifted for structures and 3×3 for energies, which are extrapolated from a Gaussian smearing of 0.2 eV. Each energy had a search for lower electronic states. rev-vdW-DF2's also tested for a magnet, and the other methods have spin only where it found one. In a bond or a structure the slab's atoms are marked (s) and the layer's (l), and z is from the slab's highest atom under the layer alone. Atoms count as bonded within 1.22 times the sum of their covalent radii plus 0.1 Å, and hollows of different stacking aren't told apart. Wavenumbers are with the slab held still, so by the reduced mass the stretch of a bond to one of its atoms is too low, by up to about half where that atom is much the lighter. The layer is held still too, so the stretch of a heavy atom's bond to one of its light atoms can be several times too low. The layer serves as the surface. Its atoms stay near their places in the lowest arrangement found in which all touch the slab, and none of the slab's moves by over about 1.8 Å. Each energy is taken against that layer alone. Whatever the equation names is added to the whole layer. Whether such a layer would form, or last at a process's temperature, isn't tested here. Each reactant and product is at its lowest found, in a cell of its own with the whole layer.", "the_layer_alone_in_rev-vdW-DF2": {"copies_by_their_bonds": {"Al to 1 Al": 12, "Al to 5 Al": 6, "Al to 4 Al and 1 Ta": 6}, "contacts_of_bonding_length_between_copies": {"Al–Al": 72}}, "search": "The learned potential PET-MAD began 18 scans and 40 guesses with the bonds half made, and refined the lowest. DFT tried 3 of its lowest paths, and a lower one may exist. Moves between sites are taken to be faster than the step.", "known_errors": ["Against 15 barriers of small molecules on Ru, Rh, Ir and NiAl, derived from measurements (three are those of functionals that match molecular beams, one of them RPBE), the mean absolute error was 0.41 eV (46% of the mean size) in rev-vdW-DF2, 0.50 (55%) in r²SCAN+rVV10, 0.35 (39%) in optB88-vdW and 0.16 (18%) in RPBE. On average rev-vdW-DF2 put the 7 from the gas 0.56 eV (77%) too low, the 5 splittings on the surface 0.29 eV (31%) too low and the 3 recombinations 0.28 eV (22%) too high. In rev-vdW-DF2, 29 differences between them of over 0.2 eV (0.87 on average) were 58% off, and 86% had the right sign. So rev-vdW-DF2 missed our pass mark (0.2 eV and 25%, with differences under 50% off and 85% right in sign). RPBE met it. Trends between faces are barely tested. No measured case had a halogen, a precursor or a large ligand, or was on Mo or a silicide.", "In all 26 whole reactions that were checked against tabulated enthalpies (of metal halides, carbonyls and RuO₄), all four methods put the way from the gaseous precursor to the film too far uphill, by a mean 1.6 to 1.9 eV a molecule (47% to 57% of the mean size). Their spread doesn't show this error, and how it's shared among the steps is unknown.", "That check is of clean faces. Among spectators only two values were checked, water's binding among O on Ru and CO's barrier to burning among O on Rh (with 0.44 of a layer, against the measured 0.5), and the mean absolute error was 0.18 eV (20% of the mean size) in rev-vdW-DF2, 0.33 (37%) in r²SCAN+rVV10, 0.18 (21%) in optB88-vdW and 0.27 (30%) in RPBE. These are too few for a pass.", "A lower arrangement may exist. A fragment that is no step's reactant has seldom had such a start.", "Of 161 random states and tops on covered faces, a search twice as long from another seed found one lower by over 0.1 eV for 29 (18%), by 1.12 eV at most, and only a higher one for 25. It found one for 1 of the 2 that had none.", "In 14 random cases with no spin in the narrower cells, VASP's r²SCAN+rVV10 gave the saddles' heights over their two ends within 0.008 eV of this program's on average (1.0% of their mean size), and 0.04 eV at worst."], "outcome": "The top is a saddle that was converged on DFT's forces, with a negative curvature along its mode. DFT relaxations from its two sides gave the structures before and after it. Those could stop at 0.05 eV/Å, so either may be a shelf and no true minimum.", "top_above_the_reactants_eV": {"covered": {"rev-vdW-DF2": 0.26, "r²SCAN+rVV10": 0.19, "optB88-vdW": 0.37, "RPBE": 0.09, "range": "0.28 eV, 123% of their mean size (0.18 eV without RPBE)"}, "clean": {"rev-vdW-DF2": 0.68, "r²SCAN+rVV10": 0.74, "optB88-vdW": 0.65, "RPBE": 0.61}}, "top_above_the_products_eV": {"covered": {"rev-vdW-DF2": -0.1, "r²SCAN+rVV10": -0.17, "optB88-vdW": -0.05, "RPBE": -0.18, "range": "0.13 eV, 104% of their mean size (0.12 eV without RPBE)"}, "clean": {"rev-vdW-DF2": 0.16, "r²SCAN+rVV10": 0.17, "optB88-vdW": 0.14, "RPBE": 0.19}}, "reaction_energy_eV": {"covered": {"rev-vdW-DF2": 0.36, "r²SCAN+rVV10": 0.36, "optB88-vdW": 0.42, "RPBE": 0.27, "range": "0.15 eV, 43% of their mean size (0.06 eV without RPBE)", "signs": "agree"}, "clean": {"rev-vdW-DF2": 0.52, "r²SCAN+rVV10": 0.57, "optB88-vdW": 0.5, "RPBE": 0.42}}, "rise_of_the_top_from_the_clean_face_eV": {"rev-vdW-DF2": -0.01, "r²SCAN+rVV10": -0.11, "optB88-vdW": -0.02, "RPBE": 0.0, "range": "0.11 eV, of values near zero (0.10 eV without RPBE)", "signs": "too near zero to tell"}, "rates": {"about": "By transition-state theory, at kT/h over the highest in free energy of the top and the two sides, with no tunnelling, diffusion or count of equivalent paths. Where two fragments meet, a constant is per site, and is to be multiplied by both coverages. The adsorbate's atoms vibrate harmonically on a rigid slab, with imaginary modes and those under 50 cm⁻¹ raised to that, which understates the entropy of what is loosely bound. They leave out the layer's own vibrations and the entropy of its arrangements.", "°C": [200, 300, 400], "forward": {"rev-vdW-DF2_zero_point_change_to_the_top_eV": -0.01, "rev-vdW-DF2_prefactor_over_the_top_at_300_°C_per_s": "2.2e+12", "log10_rate_constant_per_s": {"rev-vdW-DF2": [9.3, 10.0, 10.4], "r²SCAN+rVV10": [9.3, 10.0, 10.6], "optB88-vdW": [8.4, 9.1, 9.6], "RPBE": [10.3, 10.9, 11.3], "range": [1.9, 1.8, 1.7], "range_without_RPBE": [0.9, 0.9, 1.0]}}, "backward": {"rev-vdW-DF2_zero_point_change_to_the_top_eV": 0.0, "rev-vdW-DF2_prefactor_over_the_top_at_300_°C_per_s": "1.7e+12", "log10_rate_constant_per_s": {"rev-vdW-DF2": [13.0, 13.1, 13.0], "r²SCAN+rVV10": [13.0, 13.1, 13.1], "optB88-vdW": [12.8, 12.7, 12.6], "RPBE": [13.0, 13.1, 13.1], "range": [0.2, 0.4, 0.5], "range_without_RPBE": [0.2, 0.4, 0.5]}}}, "in_rev-vdW-DF2": {"apart": {"TaI2*": "Ta to 6 Al; I to 1 Al", "TaI*": "Ta to 6 Al", "I*": "I to 2 Al"}, "along_the_path": {"before": {"eV_against_the_top_on_the_structures_mesh": -0.18, "parting_Ta1–I2_Å": 2.91, "bonded": "Ta to 6 Al; I to 1 Al"}, "top": {"eV_against_the_top_on_the_structures_mesh": 0.0, "parting_Ta1–I2_Å": 3.77, "bonded": "Ta to 6 Al; I to 1 Al"}, "after": {"eV_against_the_top_on_the_structures_mesh": -0.25, "parting_Ta1–I2_Å": 4.72, "bonded": "Ta to 7 Al; I to 2 Al"}}, "at_the_top": {"bonds_to_the_slab_Å": {"Ta1–Al(l)": [2.62, 2.69, 2.72, 2.75, 2.77, 2.86], "I2–Al(l)": [2.66]}, "own_bonds_Å": {"Ta1–I3": 2.67}, "bader_charge_e": -1.36, "bader_charges_e": {"Ta1": -0.26, "I2": -0.64, "I3": -0.46}, "work_function_eV": {"the_layer_alone": 4.35, "with_it": 4.75}, "wavenumbers_cm-1": "16i 18 19 32 81 98 110 118 197", "structure_Å": "Ta1 0.00 0.00 3.76; I2 3.01 1.63 5.35; I3 -0.89 -0.18 6.28; Al(l) 1.06 2.26 2.76; Al(l) -1.67 1.96 2.78; Al(l) 1.14 -2.31 2.87; Al(l) 2.24 -0.03 1.98; Al(l) -0.44 -0.06 1.18; Al(l) -1.66 -2.01 2.83; Al(l) 3.92 2.16 2.91"}}, "notes": ["Where a top lies below the reactants or the products, the barrier is only the rise to the higher of those."], "doubts": ["Some of these results are doubtful; see the notes after them."], "notes_on_the_results": {"doubts": ["TaI2* moves distant atoms of the slab or the layer by up to 0.67 Å, so its energy may include a change of the face itself.", "In rev-vdW-DF2 2 of 5 starts of TaI2* didn't stay as they were. The lowest of those moved an atom of the surface by 1.9 Å, 0.58 eV below the given state, which may be short-lived.", "TaI* moves distant atoms of the slab or the layer by up to 0.64 Å, so its energy may include a change of the face itself.", "In rev-vdW-DF2 3 of 4 starts of TaI* didn't stay as they were. The lowest of those moved an atom of the surface by 1.8 Å, 0.56 eV below the given state, which may be short-lived."]}, "run_times": ["a search for a fragment's layers with the learned potential PET-MAD (114 atoms): 2,377 s on 16 vCPUs (AMD EPYC).", "anneals by molecular dynamics, and relaxations with a learned potential, and not DFT (108 atoms): 143 s on one shared H100.", "relaxations with a learned potential, and not DFT (108 atoms): 1 s on one shared H100.", "rev-vdW-DF2 relaxation of a slab in our DFT code, 2 runs (108 atoms): 69 to 116 s each on 16 vCPUs (AMD EPYC, Intel Xeon).", "rev-vdW-DF2 single point on a slab in our DFT code, with a search for lower electronic states, 4 runs (108 to 111 atoms): 64 to 701 s each on 16 vCPUs (AMD EPYC, Intel Xeon).", "a search for a fragment's poses with the learned potential PET-MAD (111 atoms): 522 s on 16 vCPUs (Intel Xeon).", "a search for a step's saddles with the learned potential PET-MAD (111 atoms): 471 s on 16 vCPUs (Intel Xeon).", "rev-vdW-DF2 search for a saddle and its ends in our DFT code, with the learned potential PET-MAD choosing the steps (111 atoms): 2,949 s on 16 vCPUs (Intel Xeon).", "r²SCAN+rVV10 single point on a slab in our DFT code, with a search for lower electronic states, 2 runs (108 to 111 atoms): 146 to 187 s each on 16 vCPUs (AMD EPYC).", "optB88-vdW single point on a slab in our DFT code, with a search for lower electronic states, 2 runs (108 to 111 atoms): 61 to 74 s each on 16 vCPUs (AMD EPYC, Intel Xeon).", "RPBE single point on a slab in our DFT code, with a search for lower electronic states, 2 runs (108 to 111 atoms): 95 to 139 s each on 16 vCPUs (Intel Xeon).", "rev-vdW-DF2 force constants of an adsorbate by finite differences in our DFT code (111 atoms): 1,148 s on 16 vCPUs (Intel Xeon)."]}